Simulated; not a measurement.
{"property": "capture of carriers at a defect's level", "host": "monoclinic HfO₂", "formula": "HfO2", "space_group": "P2_1/c", "defect": "Sn on a site of Hf next to an interstitial H", "symbol": "Sn_Hf–H_i", "level": "(-2/-3)", "series": ["Capture at the levels of Sn_Hf–H_i in monoclinic HfO₂", "Capture at the (-2/-3) level of Sn_Hf in monoclinic HfO₂, alone and with a neighbouring defect", "Capture at the (-2/-3) level of H_i in monoclinic HfO₂, alone and with a neighbouring defect"], "method": "Every value is calculated by DFT, and not measured, in our plane-wave PAW DFT code. Each is under its method's name: the screened hybrid HSE06; DD-r²SCAN, which is r²SCAN with a share of 1/ε∞ = 0.22 of unscreened exact exchange; the middle-range hybrid HISS; or plain r²SCAN, whose gap is too narrow. The cell has 144 sites, on r²SCAN's lattice, with one mean-value k-point and smooth cutoffs centred on 510 eV (HSE06 and HISS) and 540 eV (DD-r²SCAN and r²SCAN). Each charge's start came from a search of many sites, shapes and spins in r²SCAN and HSE06, on an earlier build. HSE06 relaxed those starts. To find two states that a downhill path joins, one charge's structure is then given the other charge and relaxed. Each method relaxed both states at those spins, and followed each along the line through the minima, with closed shells kept unpolarised. Lower electronic states were searched for at both minima's structures, and not at the other points. The points take a looser SCF tolerance than the default, which moved a test's energy by under 0.2 meV. Where the carrier leaves its orbital on the defect, the difference of the two curves is extended as a straight line. Levels have Kumagai and Oba's correction (Phys. Rev. B 89, 195205), and count from that method's own band edges. The ions beyond the cell are added, as a second vibration that a point charge displaces, to the relaxation energies, Huang–Rhys factors, light, barriers and cross-sections. Cross-sections follow Alkauskas, Yan and Van de Walle (Phys. Rev. B 90, 075202), on each method's anharmonic curves. All take HSE06's electron–phonon coupling with the bands within 26 meV of the edge, uncorrected for the cell's charge, and a point charge's Sommerfeld factor at HSE06's harmonic mean mass. That analysis is by our own code. There is no spin–orbit coupling, dispersion term, vibrational entropy or narrowing of the gap by vibrations.", "lab_check": {"result": "This kind missed most of the marks that were set before it was compared with measurements. Only its levels passed. The figures are HSE06's, mostly for Si, Ge and GaN, and no gate oxide or silicon nitride was checked.", "levels": "Passed in HSE06 and DD-r²SCAN, and missed in the other two. 55 of 57 were found, and missed by 0.13 eV on average (10% of the gap), and by up to 0.67. DD-r²SCAN's missed by 0.13, HISS's by 0.18 and r²SCAN's by 0.28. Differences within a host missed by 0.14 eV, which is 90% of their mean size, though those over 0.2 eV had the right sign in 93% of pairs. The only three in oxides (Ga₂O₃ and ZnO) were all about 0.4 eV too shallow (34 to 71% of their depth). HSE06's gaps of GaN and AlN are 8% too narrow, and the other hybrids' 5 to 16% too wide. Oxides' gaps may be further off.", "relaxation_energies": "Missed. 20 were too large by 0.17 eV on average (53% of the measured mean), as an offset and not a factor, and the other hybrids' were larger still. In GaN about 0.07 eV of that comes from how the measured ones are defined. Changes within a host were good to 28%, and those over 0.1 eV had the right sign in 96% of pairs. Ten phonon energies were 37% too low, largely as they leave out the ions beyond the cell.", "light": "Missed. All 16 energies were too low, by 0.45 eV on average (17%; DD-r²SCAN's missed by 12% and HISS's by 11%) and by up to 1.3 in ZnO, though changes over 0.2 eV within a host all had the right sign. Ten widths in GaN were within 11% on average, but their order was unreliable.", "cross_sections": "Missed badly. 30 of 44 got a value. The 16 that release under three times their relaxation energy were off by a median factor of 10, and by up to 10⁵. The other 14 were off by a median factor of about 6,000, and by up to 10¹⁰ or more, nearly all too low, as were all 7 at attractive centres.", "barriers": "Missed. The cross-sections' own had a value for only 11, which missed by 0.02 eV on average, or as much as their size. Of the 16 classical barriers on the curves, 8 were under 0.1 eV, and the rest were 0.12 to 2.3 eV. So a high barrier or a small cross-section here doesn't show that the real capture is slow."}, "known_error": "A random sample, of 69 levels of 25 defects, was repeated in HSE06 in a cell about twice as large, at one k-point. In gaps over 2 eV the levels moved by 0.3% of the gap on average, the relaxation energies by 1.5% of their mean and the barriers by 5% of theirs. In narrower gaps those were 1.3%, 7% and 27%, the last mostly in a few cases. Cross-sections typically moved under twofold, but at worst by over 10⁵ (in Ge). By the later, fuller set of those repeats, about one in nine distances between the minima, and one in seven Huang–Rhys factors, moved by 10% or more. Searching 26 crossings in all coordinates changed their barriers by about 20% of their mean, and lowered 5 by over 0.1 eV. In a small cell, VASP's HSE06 repeated 172 sums of the two relaxation energies to 0.3% of their mean in the wider gaps, and to 0.5% in the narrower. In one more it ended in another electronic state, and was 55% higher. A barrier that rests on an extended curve is rough. Searching 61 defects again, with three times the random moves, found a lower state at 7 of their 183 stable charges (4%).", "definitions": "Q is the mass-weighted distance along the straight line from the higher charge's minimum (x = 0) to the lower's (x = 1). A charge's relaxation energy is its energy at the other's structure above its own minimum. Its phonon energy is from the cell's curvature along Q about that minimum, and its Huang–Rhys factor counts the phonons in its relaxation. A barrier on the curves is the least classical energy at which the two states meet, with the carrier at its band's edge. Tunnelling or a crossing off the line can make a real activation energy far lower, and a repulsive centre's field adds to it. Marcus's is (released − λ)²/4λ, for the mean relaxation energy λ, where the two are within twofold. A capture is inverted if it releases more than the final charge's relaxation energy. Light's energies are vertical ones, between the level and that band's edge. They're given where they lie in the gap and both charges keep the carrier on the defect, and don't show that it glows. A width is at half height, for a Gaussian. It takes one vibration along the line for all those in the cell, and so is narrower than they would give wherever soft and stiff ones both take part. A cross-section is for direct capture by many phonons alone, into one final structure, and is the coefficient over √(3kT/m), with the density-of-states mass. It leaves out capture through excited or hydrogen-like states, other vibrations, Auger capture and light, so a real one can be far larger. The carrier is taken to be in its band, though many oxides trap holes by themselves. A host's atom between the sites, with an empty site beside it, has sometimes just swung aside by about 1 Å, with its bonds whole. A small v is a vacancy.", "notes_with_values_in_HSE06_unless_they_name_another_method": ["In this host HSE06 traps a hole with no defect, about 0.11 eV from its band's edge. So a defect binds one only by as much as its level is deeper than that.", "Some of these results are doubtful; see the notes after them."], "band_gap_eV": {"HSE06": 5.72, "DD-r²SCAN": 6.58, "HISS": 6.58, "r²SCAN": 4.59}, "level_above_valence_band_eV": {"HSE06": 4.37, "DD-r²SCAN": 4.89, "HISS": 5.04, "r²SCAN": 3.68}, "distance_between_the_minima_u½Å": {"HSE06": 3.05, "DD-r²SCAN": 3.24, "HISS": 3.1, "r²SCAN": 3.37}, "longest_move_of_an_atom_Å": {"HSE06": 0.4, "DD-r²SCAN": 0.44, "HISS": 0.39, "r²SCAN": 0.5}, "part_of_each_relaxation_energy_from_ions_beyond_the_cell_eV": 0.28, "states": [{"charge": -2, "net_spin_μB": 1, "structure_in_HSE06": "One Sn lies on a 7-fold site of Hf, with 7 O at 2.06 to 2.50 Å. One H lies between the sites, with 3 Hf at 1.98 to 2.23 Å and 4 O at 2.12 to 2.34 Å. Those two atoms are 3.05 Å apart.", "relaxation_energy_eV": {"HSE06": 1.24, "DD-r²SCAN": 1.28, "HISS": 1.34, "r²SCAN": 1.17}, "phonon_energy_meV": {"HSE06": 32, "DD-r²SCAN": 32, "HISS": 33, "r²SCAN": 30}, "Huang_Rhys_factor": {"HSE06": 33.0, "DD-r²SCAN": 35.0, "HISS": 35.0, "r²SCAN": 33.0}}, {"charge": -3, "net_spin_μB": 0, "structure_in_HSE06": "One Sn lies on a 7-fold site of Hf, with 7 O at 2.11 to 2.69 Å and 1 H at 2.69 Å. One H lies between the sites, with 2 Hf at 1.96 to 1.99 Å and 4 O at 2.16 to 2.31 Å. Those two atoms are 2.69 Å apart.", "relaxation_energy_eV": {"HSE06": 1.19, "DD-r²SCAN": 1.26, "HISS": 1.33, "r²SCAN": 1.07}, "phonon_energy_meV": {"HSE06": 30, "DD-r²SCAN": 30, "HISS": 32, "r²SCAN": 28}, "Huang_Rhys_factor": {"HSE06": 33.0, "DD-r²SCAN": 36.0, "HISS": 37.0, "r²SCAN": 32.0}}], "electron_capture": {"reaction": "Sn_Hf–H_i(-2) + e⁻ → Sn_Hf–H_i(-3)", "centre": "repulsive", "energy_released_eV": {"HSE06": 1.35, "DD-r²SCAN": 1.69, "HISS": 1.53, "r²SCAN": 0.91}, "barrier_on_the_curves_eV": {"HSE06": 0.01, "DD-r²SCAN": 0.05, "HISS": 0.01, "r²SCAN": 0.01}, "Marcus's_barrier_eV": {"HSE06": 0.0, "DD-r²SCAN": 0.03, "HISS": 0.01, "r²SCAN": 0.01}, "emitted_light_eV": {"HSE06": 0.16, "DD-r²SCAN": 0.43, "HISS": 0.2}, "absorbed_light_that_frees_the_carrier_eV": {"HSE06": 2.58, "DD-r²SCAN": 2.97, "HISS": 2.87, "r²SCAN": 2.08}, "direct_multiphonon_cross_section_at_300_K_cm²": {"HSE06": 2e-18, "DD-r²SCAN": 7.3e-19, "HISS": 1.8e-18, "r²SCAN": 2.3e-18}, "its_range_among_the_hybrids_in_decades": 0.4, "in_HSE06": {"coupling_eV_per_u½Å": 0.024, "coupling_taken_at": "Sn_Hf–H_i(-3)", "Sommerfeld_factor_at_300_K": 0.00016, "coefficient_at_300_K_cm³_per_s": 1.8e-11, "cross_section_cm²": {"150 K": 1.4e-19, "450 K": 6.3e-18}, "its_activation_energy_near_300_K_eV": 0.08}}, "hole_capture": {"reaction": "Sn_Hf–H_i(-3) + h⁺ → Sn_Hf–H_i(-2)", "centre": "attractive", "energy_released_eV": {"HSE06": 4.37, "DD-r²SCAN": 4.89, "HISS": 5.04, "r²SCAN": 3.68}, "barrier_on_the_curves_eV": {"HSE06": "over 2.5", "DD-r²SCAN": "over 2.5", "HISS": "over 2.5"}, "Marcus's_barrier_eV": {"HSE06": 2.06, "DD-r²SCAN": "over 2.5", "HISS": "over 2.5", "r²SCAN": 1.46}, "emitted_light_eV": {"HSE06": 3.13, "DD-r²SCAN": 3.61, "HISS": 3.7, "r²SCAN": 2.5}, "its_width_at_0_K_eV": {"HSE06": 0.51, "DD-r²SCAN": 0.51, "HISS": 0.53, "r²SCAN": 0.48}, "absorbed_light_that_frees_the_carrier_eV": {"HSE06": 5.56, "DD-r²SCAN": 6.15, "HISS": 6.37}, "doubts_on_the_cross_section": "In HSE06 the capture releases over three times its relaxation energy, where one vibration gives far too little, and other routes usually take over. An attractive centre often captures much faster through its hydrogen-like states.", "direct_multiphonon_cross_section_at_300_K_cm²": {"HSE06": "under 1e-24", "DD-r²SCAN": "under 1e-24", "HISS": "under 1e-24", "r²SCAN": "under 1e-24"}, "in_HSE06": {"coupling_eV_per_u½Å": 0.023, "coupling_taken_at": "Sn_Hf–H_i(-2)", "Sommerfeld_factor_at_300_K": 45.0}}, "agreement_between_methods": {"the_level_lies": {"in the gap's upper half": "HSE06, DD-r²SCAN, HISS and r²SCAN"}, "the_lower_barrier_on_the_curves_is": {"the electron's": "HSE06, DD-r²SCAN, HISS and r²SCAN"}, "the_electron's_capture_is": {"inverted": "HSE06, DD-r²SCAN and HISS", "not inverted": "r²SCAN"}, "the_hole's_capture_is": {"inverted": "HSE06, DD-r²SCAN, HISS and r²SCAN"}, "range_of_λ_among_the_hybrids_as_percent_of_its_mean": 10}, "atoms_in_HSE06": {"orbital_that_takes_the_carrier": "By Löwdin's projections at x = 0.5 and one k-point, which can make like atoms differ, it has 51% on Sn1 (mostly s) and 6% on O6 (mostly p), and 2% on the half of the atoms that is furthest from the defect.", "bonds_and_near_distances_that_change_most_Å_from_-2_to_-3": ["Hf2–H1 2.154 → 2.596", "O8–Sn1 2.374 → 2.685", "Hf3–H1 2.231 → 1.989", "O9–Sn1 2.395 → 2.612", "O6–Sn1 2.320 → 2.481", "O10–Sn1 2.504 → 2.612"], "columns": "atom | place at x = 0, in Å from the defect's middle | move to x = 1, in Å | moments at x = 0 and 1, in μB | Bader charges likewise", "nearest_atoms": ["Sn1 | 0.33 -0.04 -1.49 | 0.00 0.01 0.03 | 0.41 0.00 | 2.08 1.52", "H1 | -0.33 0.04 1.49 | -0.12 0.00 -0.38 | 0.00 0.00 | -0.53 -0.53", "Hf1 | -0.23 1.99 1.15 | -0.03 0.00 -0.04 | 0.01 0.00 | 2.69 2.68", "O1 | 2.04 -1.15 -1.21 | 0.08 0.03 0.00 | 0.06 0.00 | -1.35 -1.36", "O2 | 1.42 1.50 -2.35 | 0.03 0.04 -0.02 | 0.06 0.00 | -1.34 -1.35", "O3 | -2.04 1.07 2.19 | 0.05 -0.04 0.07 | 0.00 0.00 | -1.40 -1.40", "O4 | 1.22 0.86 0.23 | 0.09 0.10 0.06 | 0.04 0.00 | -1.34 -1.34", "O5 | -1.38 -1.61 2.36 | 0.04 0.03 0.03 | 0.00 0.00 | -1.40 -1.40", "Hf2 | -0.68 -0.04 3.61 | -0.02 -0.01 0.08 | 0.00 0.00 | 2.72 2.75", "Hf3 | -2.36 -0.44 0.71 | 0.02 0.02 -0.03 | 0.01 0.00 | 2.74 2.71", "O6 | -0.51 -1.58 -3.02 | -0.06 -0.09 -0.09 | 0.08 0.00 | -1.39 -1.39", "O7 | 0.47 1.56 3.08 | 0.03 -0.12 -0.08 | 0.00 0.00 | -1.36 -1.37", "O8 | -1.45 1.14 -0.45 | -0.25 0.20 0.10 | 0.06 0.00 | -1.39 -1.38", "O9 | -0.93 -1.68 -0.27 | -0.16 -0.16 0.04 | 0.05 0.00 | -1.39 -1.38", "O10 | -1.01 1.10 -3.27 | -0.04 0.05 -0.07 | 0.04 0.00 | -1.40 -1.40"]}, "curves_in_HSE06": {"columns": "x | Q in u½Å | the cell's energy in eV above its own minimum, of Sn_Hf–H_i(-2) | of Sn_Hf–H_i(-3). Brackets mark a point that the curve leaves out, as one charge's electrons are changing their state there or before it, and a dash one that wasn't obtained.", "points": ["-1.28 | -3.90 | 2.627 | –", "-0.97 | -2.97 | 1.422 | (3.259)", "-0.67 | -2.05 | 0.630 | (2.373)", "-0.36 | -1.11 | 0.170 | 1.620", "0.00 | 0.00 | 0.000 | 0.901", "0.25 | 0.76 | 0.068 | 0.520", "0.50 | 1.52 | 0.258 | 0.237", "0.75 | 2.28 | 0.554 | 0.061", "1.00 | 3.05 | 0.952 | 0.000", "1.38 | 4.21 | 1.750 | 0.154", "1.75 | 5.32 | 2.739 | 0.616", "2.11 | 6.43 | 3.955 | 1.412", "2.48 | 7.57 | 5.479 | 2.608"]}, "host_crystal": {"primitive_cell_Å": ["5.1136 0.0000 -0.0068", "0.0000 5.1816 0.0000", "-0.8647 0.0000 5.2237"], "supercell_matrix": [[-1, 2, -1], [1, 2, 1], [2, -1, -1]], "nearest_image_Å": 12.4, "means_over_directions_in_r²SCAN": {"optical_permittivity": 4.55, "static_permittivity": 17.6, "mean_longitudinal_optical_phonon_meV": 83}, "masses_of_one_band_and_valley_in_HSE06": {"electron": {"density_of_states": 1.6, "harmonic_mean": 1.3}, "hole": {"density_of_states": 3.1, "harmonic_mean": 2.7}}}, "notes_on_the_results": {"notes_with_values_in_HSE06_unless_they_name_another_method": ["Sn_Hf–H_i(-2) is never the lowest charge (a negative U), by at least 0.32 eV: -1 and -3 are equal at 4.69 eV from the valence band's edge.", "In the search for starts this pair at -2 and -3 lay above its separated parts at every Fermi level, so there it isn't bound, and would last only while they can't move."]}, "run_times": ["HSE06 relaxation and search for lower electronic states in our DFT code, 3 runs (145 atoms): 31 to 39 s each on one H100.", "HSE06 in our DFT code: both charges' relaxations, the points of both curves, and the searches for lower electronic states (145 atoms): 250 s on one H100.", "HSE06 relaxation of the perfect supercell, and band edges in the primitive cell, in our DFT code (144 atoms): 19 s on one H200.", "HSE06 electron–phonon couplings with the band edges in our DFT code (145 atoms): 220 s on one H100.", "DD-r²SCAN in our DFT code: both charges' relaxations, the points of both curves, and the searches for lower electronic states (145 atoms): 272 s on one H100.", "DD-r²SCAN relaxation of the perfect supercell, and band edges in the primitive cell, in our DFT code (144 atoms): 17 s on one H200.", "HISS in our DFT code: both charges' relaxations, the points of both curves, and the searches for lower electronic states (145 atoms): 347 s on one H100.", "HISS relaxation of the perfect supercell, and band edges in the primitive cell, in our DFT code (144 atoms): 49 s on one H200.", "r²SCAN in our DFT code: both charges' relaxations, the points of both curves, and the searches for lower electronic states (145 atoms): 1,347 s on 32 vCPUs (AMD EPYC 9755).", "r²SCAN relaxation of the perfect supercell, and band edges in the primitive cell, in our DFT code (144 atoms): 20 s on 32 vCPUs (AMD EPYC)."]}